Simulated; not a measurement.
{"material": "amorphous Si₉₂Ca₈ oxide", "nominal_atomic_percent": {"Ca": 2.74, "O": 65.75, "Si": 31.51}, "how_its_cells_were_made": "The learned potential PET-MAD-S 1.6 cooled 6 melts of about 100 atoms (starting temperature 4400 to 4500 K) at 96 to 99 K/ps, with its pressure corrected to DFT's, to 45% of their starting temperature, and then to 300 K in a few ps. VASP, in r²SCAN+rVV10 without spin, then relaxed each glass's atoms and volume at 0 K. Springs kept the hot anions from pairing. So fast a quench leaves more disorder than a real glass has, and the composition may really crystallise or unmix.", "cell": "Number 4 of 6. One cell's values scatter about the glass's.", "atoms_in_the_cell": {"Ca": 3, "O": 65, "Si": 31}, "structure": {"method": "A learned potential's quench, last relaxed in r²SCAN+rVV10 by our DFT code.", "cubic_cell_side_angstrom": 11.159, "positions_angstrom": {"Ca": [[1.49, 6.01, 8.69], [6.62, 8.18, 9.32], [3.31, 2.9, 10.22]], "O": [[7.89, 10.58, 5.2], [0.01, 6.58, 1.29], [0.01, 3.46, 5.73], [10.79, 5.24, 3.69], [4.52, 1.65, 5.31], [5.95, 3.62, 10.78], [10.76, 8.99, 0.33], [6.35, 7.32, 0.11], [7.63, 0.83, 9.37], [8.62, 10.04, 10.69], [8.87, 6.56, 2.59], [1.49, 3.68, 2.03], [2.41, 2.9, 6.22], [1.63, 10.06, 4.81], [3.57, 0.42, 7.49], [0.78, 3.58, 8.23], [6.54, 0.08, 3.17], [6.04, 5.24, 1.77], [10.52, 5.74, 9.12], [2.59, 5.85, 2.86], [9.47, 2.96, 3.99], [2.88, 8.51, 6.51], [8.01, 5.24, 10.12], [3.36, 8.19, 3.95], [6.42, 7.46, 2.88], [3.59, 9.54, 10.92], [4.08, 0.92, 10.1], [10.86, 1.87, 1.99], [1.57, 1.38, 9.23], [10.45, 10.1, 6.11], [10.44, 9.34, 8.77], [8.53, 1.19, 7.04], [0.59, 3.04, 10.84], [7.94, 7.26, 5.06], [7.31, 0.81, 0.8], [9.94, 7.7, 6.67], [10.1, 4.32, 1.37], [4.22, 7.27, 1.58], [3.87, 3.93, 1.27], [1.98, 9.98, 8.92], [1.09, 0.44, 6.93], [6.03, 10.25, 10.45], [5.88, 5.05, 8.57], [1.58, 7.78, 10.56], [8.9, 7.64, 9.96], [4.76, 3.99, 6.37], [9.19, 5.13, 5.75], [6.09, 0.23, 6.91], [9.08, 0.45, 3.08], [8.36, 9.11, 3.15], [1.78, 8.28, 1.95], [10.01, 1.95, 9.11], [4.27, 10.28, 5.23], [7.67, 3.22, 8.62], [5.35, 8.78, 7.65], [0.04, 0.94, 4.5], [3.51, 3.63, 3.91], [8.24, 9.72, 7.54], [4.36, 6.4, 6.97], [5.92, 2.54, 2.09], [8.14, 6.41, 7.8], [3.31, 7.7, 8.89], [3.37, 4.51, 8.7], [1.55, 5.46, 6.6], [4.77, 0.2, 1.33]], "Si": [[5.8, 6.87, 1.49], [10.16, 1.58, 3.43], [10.19, 5.7, 2.25], [0.52, 10.98, 5.56], [2.64, 8.83, 9.84], [7.96, 10.61, 3.62], [0.35, 2.48, 9.3], [5.54, 3.85, 1.21], [2.12, 0.25, 8.16], [4.55, 10.86, 10.94], [6.86, 4.27, 9.55], [9.75, 9.0, 10.22], [4.52, 4.96, 7.66], [2.88, 4.29, 2.58], [0.72, 7.92, 0.79], [1.24, 3.93, 6.66], [9.79, 9.2, 7.27], [7.63, 11.02, 6.7], [3.02, 9.26, 5.09], [3.8, 3.08, 5.43], [10.13, 4.22, 4.8], [6.1, 0.93, 1.89], [4.08, 7.91, 7.43], [7.42, 11.08, 10.65], [8.78, 6.6, 6.29], [3.0, 7.41, 2.6], [4.62, 0.33, 6.25], [7.91, 7.58, 3.45], [8.5, 1.86, 8.52], [9.03, 6.16, 9.22], [0.15, 3.24, 1.25]]}}, "density": {"method": "The volume that VASP's r²SCAN+rVV10 gave after the learned potential's quench.", "known_error": "It was 4% from the measured density (root mean square) in 45 oxide glasses and dense films.", "g_per_cm3": 2.43}, "thermal_conductivity": {"method": "Calculated by the harmonic theory of Allen and Feldman, in r²SCAN+rVV10 without spin, by our plane-wave PAW DFT code. That relaxed the cell's atoms again at its volume, to 0.003 eV/Å, and found its force constants by perturbation theory, at 500 eV and Γ. They were interpolated to 4×4×4 wavevectors, with the long-ranged forces of the Born charges. A mode's diffusivity sums its couplings to the others by the heat flux, and we gave that sum's delta function a Gaussian's standard deviation of 1.5 meV, which is four spacings of the lower half of the modes. The modes have Bose–Einstein statistics, and the structure is frozen at every temperature. Anharmonicity, the long free paths of sound waves, any electrons' heat and a film's interfaces are left out.", "known_error": "It usually reads low, and it failed its check on films. For about 55 bulk oxide glasses at room temperature, it gave a median 0.8 of the measured value, and 0.65 to 1.1 for eight in ten. About a quarter of those were measured as diffusivities, which we multiplied by our own heat capacities. For 19 oxide and nitride films the median was 0.8 too, but that range was 0.5 to 1.6, and it predicted the changes between one laboratory's films no better than assuming none. In–Zn and In–Ga–Zn oxides read 0.45 to 0.75, and no oxide of Hf or Zr could be checked. Other temperatures are nearly unchecked, and the cold values can be much lower still, as Si₃N₄'s was at 100 K.", "at_300_k_w_per_m_k": 1.04, "along_x_y_and_z_at_300_k_w_per_m_k": [0.982, 1.13, 1.02], "by_temperature_w_per_m_k": {"100 K": 0.526, "150 K": 0.728, "200 K": 0.867, "250 K": 0.968, "300 K": 1.04, "400 K": 1.15, "500 K": 1.21, "600 K": 1.26}}, "dielectric_response": {"method": "Perturbation theory in r²SCAN+rVV10 by our DFT code, on a shifted 2×2×2 mesh, with the ions' part from the harmonic modes at Γ. One soft mode can dominate that part in a cell.", "known_error": "These weren't themselves checked against measurements. In 356 oxide cells both constants were a median 2% above those of a method in VASP, whose static constant erred by about 25% against measured oxides. That one was 1.6 to 1.8 times too high for five of nine films with much La or Zr, and only 0.4 to 0.6 of the four highest measured constants, those of Nb₂O₅, SrTa₂O₆, LaLuO₃ and a bismuth borate.", "electronic_dielectric_constant": 2.3, "static_dielectric_constant": 4.94, "mean_born_charges_e": {"Ca": 2.31, "O": -1.66, "Si": 3.26}}, "run_times": ["r²SCAN+rVV10 relaxation, perturbation theory with a field and Allen–Feldman sums in our DFT code (99 atoms): 408 s on 16 vCPUs (AMD EPYC)."]}